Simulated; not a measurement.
{"title": "Co-reactant's ligand exchange, on AlN(10-10), with one NH₂ on each top Al and one H on each top N: first Al(NMe₂)₃ monomer binds at N–H and loses NMe₂ as HNMe₂; and in this step NH₃ replaces the grafted group's NMe₂ with NH₂, releasing HNMe₂", "sort": "co-reactant's ligand exchange", "process": "Steps of this sort occur in a co-reactant's half-cycle of atomic layer deposition. These molecules and this surface are one of many combinations that were calculated for comparison, and need not be a working process.", "equation": "N–Al(NMe₂)₂* + NH₃ → N–Al(NH₂)(NMe₂)* + HNMe₂", "notation": "A star marks what is bound to the surface. The atoms before a grafted atom count the surface's hydrogens that its ligands have taken, and it may be bonded to more. NMe₂ is dimethylamido.", "surface": "AlN(10-10), with one NH₂ on each top Al and one H on each top N, carrying the product of N–H* + Al(NMe₂)₃ → N–Al(NMe₂)₂* + HNMe₂. Its Al atom is bonded to one NH and one NH₂ of the face's own", "molecules": ["Al(NMe₂)₃, tris(dimethylamido)aluminium", "NH₃, ammonia", "HNMe₂, dimethylamine"], "series": [{"series": "on several surfaces: first Al(NMe₂)₃ monomer binds at X–H and loses NMe₂ as HNMe₂; and in this step NH₃ replaces the grafted group's NMe₂ with NH₂, releasing HNMe₂", "what_changes": "the surface", "here": "AlN(10-10), with one NH₂ on each top Al and one H on each top N"}, {"series": "on AlN(10-10), with one NH₂ on each top Al and one H on each top N: first AlL₃ binds at N–H and loses L as HL; and in this step NH₃ replaces the grafted group's L with NH₂, releasing HL", "what_changes": "the ligand L", "here": "NMe₂"}], "method": {"slab": "The slab was cut from the bulk crystal, with 4 bilayers and the same ending on its back. That and the lowest 2 bilayers are held. The best arrangements from annealing with the learned potential PET-MAD-S were at most 0.01 eV lower in DFT. The cell has r²SCAN+rVV10's own lattice constants. For this record DFT relaxed all but the 72 held atoms of the slab's 162 (Al₄₉C₄H₄₇N₆₂), in a periodic cell of 10.56 by 9.95 Å at 118° (0.93 nm²) that is 30 Å high. Any DFT that went into making the slab beforehand, as for its lattice constants, was done in our DFT code, another plane-wave PAW code.", "dft": "Plane-wave PAW DFT in VASP 6.6.1, with a cutoff of 500 eV, the Γ point alone, Gaussian smearing of 0.01 eV and a dipole correction. Each gas is one molecule in a box, at the same cutoff. The PAW datasets are VASP's Al, C_GW_new, H_GW and N_GW_new, whose projectors are applied in real space on slabs. Structures were converged on r²SCAN+rVV10's own forces, to 0.03 eV/Å unless a doubt says otherwise, by our optimiser, in which a learned potential only chooses the next point. Each energy is then a single point from a fresh start, with its total moment held at a whole number. Where a closed shell on a slab had orbitals that polarise easily, or a narrow gap, a start with opposed moments was tried too, and a triplet if that won, if the gap was narrow or, in r²SCAN+rVV10, if one atom had filled and empty levels close together. A molecule with a small gap was tried at other total moments. Other methods began from r²SCAN+rVV10's moments, and on a slab kept an open shell's total. The lowest state is given, and that search can miss a lower one. The values in HSE06-D3(BJ), rev-vdW-DF2 and RPBE are such single points on r²SCAN+rVV10's structures, and not those methods' own minima or saddles. RPBE has no dispersion term, so can put a state that dispersion binds, as it does a large adsorbed molecule, far too high. Short launches in RPBE start each run, seed its spins, and print the charges of r²SCAN+rVV10's orbitals, which they then hold still. Their energies and forces, of which VASP can warn, aren't used.", "search": "Paths were searched with the potential PET-MAD (PET-MAD-S 1.6, learned from r²SCAN without spin), with D3(BJ) added. From 6 choices of reacting atoms it relaxed 198 poses with the bonds half made, tried to climb from 32 of them to saddles, and drove the bonds from 20 other starts, and found 37 paths, repeats included. The choices were of these sorts: at the grafted Al, with the molecule's hydrogen going straight to the NMe₂; at the grafted Al, with the molecule's proton passed on by an NH bonded to two Al; at the grafted Al, with the molecule's proton passed on by an NH bonded to three Al; at the grafted Al, with the molecule's proton passed on by an NH₂ bonded to one Al; at the grafted Al, with the molecule's proton passed on by an NH₂ bonded to two Al. A second learned potential made 144 further searches for saddles and relaxed 200 poses of the adsorbed gas. The path that is given began as the second potential's proposal. 6 of the lowest paths were then tried in DFT. The record gives one that runs downhill from the gas if there is one, and otherwise the lowest, preferring those without side reactions. Each saddle has a negative curvature in DFT, and was followed down on both sides. A lower path, or another reaction altogether, may exist. Any barrier between the gas and the path's start wasn't searched for in DFT.", "zero_point_terms": "They are harmonic, from the vibrations of 14 atoms at and around the reacting bonds, with all the others held. Each is for r²SCAN+rVV10's own states, and needn't suit a method whose value is between others. None is given for a value whose free molecule isn't wholly among those atoms. DFT's are from central differences of 0.03 Å, which soften the turning of an X–H, so that a free H₂'s or HF's reads up to about 200i cm⁻¹. "}, "known_errors": ["This sort of step missed our check against measurements. Against 4 measured apparent activation energies, of silanes with silica's OH and of water with Al–CH₃, with zero-point terms added, r²SCAN+rVV10 was off by 0.27 eV on average (31% of their mean size), and too low in 2. On the same structures the error was 0.26 eV (30%) in HSE06-D3(BJ), 0.28 eV (33%) in rev-vdW-DF2, 0.48 eV (56%) in RPBE. Of 5 differences over 0.3 eV between those cases, r²SCAN+rVV10 had the right sign in 3, and was off by 0.45 eV (55%) on average. One reference was measured in supercritical CO₂, and one is our slope through two measured rates. No barrier of a metal precursor, or on a nitride, was checked. As a rough test of energies, one molecule's ligand exchanges in r²SCAN+rVV10 released this share of a whole cycle's measured heat, which includes the film's condensation: 72% for Al₂O₃. These checks, and any counts of repeated searches, are from calculations in our DFT code, another code. On our DFT code's structures for 81 cases, VASP's barriers and energies differed from that code's by a mean 0.016 eV in r²SCAN+rVV10 (1.4% of their mean size), by 0.009 eV or less in HSE06-D3(BJ) and RPBE (under 1%), and by 0.031 eV in rev-vdW-DF2 (3%). In the 38 quickest of 64 cases that were repeated whole, r²SCAN+rVV10's values differed by a median 0.013 eV (1%). But three of those searches ended with another path or site, and had values up to fourfold, or 1.5 eV, apart.", "In 97 random steps of this kind, searched with one potential, a second search with twice the tries found a path more than 0.1 eV lower, or one with no barrier, in 16, where barriers averaged 0.9 eV. Three slower ones hadn't ended, and neither search can find a mechanism that wasn't among its routes.", "In our DFT code, a finer k-mesh moved barriers and reaction energies by under 0.01 eV on average (under 1%), and by 0.17 eV at most.", "Energies are electronic ones, extrapolated to no smearing, with no zero-point, thermal or entropy terms and no spin–orbit coupling. They hold for this slab and coverage, and the slab's size wasn't varied for this case."], "doubts": ["Some of these results are doubtful; see the notes after them."], "reacting_bonds": {"site_and_mechanism": "at the grafted Al, with the molecule's proton passed on by an NH₂ bonded to two Al", "bonds_to_form": ["Al144–N163", "H164–N109", "H110–N155"], "bonds_to_break": ["N163–H164", "N109–H110"], "bonds_free_to_break_or_stay": ["Al144–N155"]}, "outcome": "One saddle was found on the path. The path's largest rise is from the adsorbed complex to the products apart.", "values": [{"quantity": "barrier, for a later part of the step", "definition": "The energy of the saddle less that of the adsorbed complex. The path itself starts 0.66 eV above the latter, and no barrier between those two was calculated.", "eV": {"r²SCAN+rVV10": 0.71, "HSE06-D3(BJ)": 0.75, "rev-vdW-DF2": 0.66, "RPBE": 0.53}, "agreement": "The slab's 3 methods with dispersion span 0.09 eV, or 13% of r²SCAN+rVV10's value.", "zero_point_term_to_add_eV": {"r²SCAN+rVV10": -0.08}}, {"quantity": "saddle's energy from the gas, for a later part of the step", "definition": "The energy of the saddle less that of the reactants apart. It's negative where the saddle lies below the gas's level.", "eV": {"r²SCAN+rVV10": 0.07, "HSE06-D3(BJ)": 0.14, "rev-vdW-DF2": 0.08, "RPBE": 0.4}, "agreement": "The slab's 3 methods with dispersion agree on the sign, and span 0.07 eV. RPBE, without dispersion, has the same sign as r²SCAN+rVV10.", "zero_point_term_to_add_eV": {"r²SCAN+rVV10": 0.0}}, {"quantity": "reverse barrier, for a part of the step", "definition": "The energy of the saddle less that of the path's end.", "eV": {"r²SCAN+rVV10": 0.41, "HSE06-D3(BJ)": 0.39, "rev-vdW-DF2": 0.36, "RPBE": 0.44}, "agreement": "The slab's 3 methods with dispersion span 0.05 eV, or 12% of r²SCAN+rVV10's value.", "zero_point_term_to_add_eV": {"r²SCAN+rVV10": -0.1}}, {"quantity": "largest rise", "definition": "Each method's own largest rise from one state to a later one, between the reactants and the products, among the states that it calculated. In r²SCAN+rVV10 it's from the adsorbed complex to the products apart.", "eV": {"r²SCAN+rVV10": 0.78, "HSE06-D3(BJ)": 0.77, "rev-vdW-DF2": 0.73, "RPBE": 0.53}, "agreement": "The slab's 3 methods with dispersion span 0.05 eV, or 6% of r²SCAN+rVV10's value."}, {"quantity": "adsorption energy", "definition": "The energy of the adsorbed complex less that of the reactants apart. It's negative where the gas binds, before it reacts. Only places near the reacting sites were searched.", "eV": {"r²SCAN+rVV10": -0.64, "HSE06-D3(BJ)": -0.61, "rev-vdW-DF2": -0.59, "RPBE": -0.13}, "agreement": "The slab's 3 methods with dispersion agree on the sign, and span 0.05 eV, or 8% of r²SCAN+rVV10's value. RPBE, without dispersion, has the same sign as r²SCAN+rVV10.", "zero_point_term_to_add_eV": {"r²SCAN+rVV10": 0.08}}, {"quantity": "reaction energy", "definition": "The energy of the products apart less that of the reactants apart. It's negative where the step releases energy. The surface after was relaxed from this path's end, and may not be in its lowest form.", "eV": {"r²SCAN+rVV10": 0.14, "HSE06-D3(BJ)": 0.16, "rev-vdW-DF2": 0.14, "RPBE": -0.3}, "agreement": "The slab's 3 methods with dispersion agree on the sign, and span 0.02 eV, or 14% of r²SCAN+rVV10's value. RPBE, without dispersion, has the opposite sign to r²SCAN+rVV10."}, {"quantity": "reaction energy to the lowest product found", "definition": "The same equation's energy, to the lowest product of a separate search over sites and conformers, which a learned potential proposed and DFT relaxed. No path to that product was calculated. This case's series take this value. Its route or site, before it relaxed: at the grafted Al, with the molecule's hydrogen going straight to the NMe₂. In it Al144 is bonded to N146, N103, N163 and N109; N163 is bonded to H166, H165 and Al144.", "eV": {"r²SCAN+rVV10": -0.06, "HSE06-D3(BJ)": -0.05, "rev-vdW-DF2": -0.05, "RPBE": -0.47}, "agreement": "The slab's 3 methods with dispersion agree on the sign, and span 0.01 eV. RPBE, without dispersion, has the same sign as r²SCAN+rVV10."}, {"quantity": "reaction energy before anything leaves", "definition": "The energy of the path's end less that of the reactants apart.", "eV": {"r²SCAN+rVV10": -0.34, "HSE06-D3(BJ)": -0.25, "rev-vdW-DF2": -0.29, "RPBE": -0.04}, "agreement": "The slab's 3 methods with dispersion agree on the sign, and span 0.09 eV, or 26% of r²SCAN+rVV10's value. RPBE, without dispersion, has the same sign as r²SCAN+rVV10.", "zero_point_term_to_add_eV": {"r²SCAN+rVV10": 0.09}}, {"quantity": "desorption energy of what leaves", "definition": "The energy of the products apart less that of the path's end. It includes the surface's relaxation afterwards, and no barrier to it was searched for.", "eV": {"r²SCAN+rVV10": 0.48, "HSE06-D3(BJ)": 0.41, "rev-vdW-DF2": 0.43, "RPBE": -0.26}, "agreement": "The slab's 3 methods with dispersion agree on the sign, and span 0.07 eV, or 15% of r²SCAN+rVV10's value. RPBE, without dispersion, has the opposite sign to r²SCAN+rVV10."}], "notes": ["No rate is given, since the barrier or the vibrations that were calculated don't support one.", "HSE06-D3(BJ)'s exact exchange is on VASP's coarser grid (PRECFOCK = Fast). "], "states": {"about": "All of these are r²SCAN+rVV10's, unless a key names another method. An atom's number is its place in the cell, and a bonded neighbour is any atom within about 1.3 times the sum of the covalent radii, which at a saddle can be a mere contact. Energies count from the surface before the step, with any arriving gas far away. An imaginary wavenumber is from DFT's curvature along a direction that the optimiser's model gave, so its size is roughly a lower limit. Stiff vibrations are the harmonic ones above 1300 cm⁻¹, of the atoms around the reacting bonds alone. A slab's gap and edges are those of the whole thin slab at its k-points, surface states and underside included, so they aren't the material's own. Where a molecule has no bound empty level, its LUMO is a state of its box. The dipole is the whole cell's, and is positive where its positive end is on top. Bader's charges are from VASP's smooth valence density, in basins that critic2 found, and in tests lay up to 0.23 e from those of our DFT code (about 6% of Si's, and 10% of H's). ", "in_order": [{"state": "the surface before the step", "is": "a minimum", "lengths_Å": {"H110–N155": 2.83, "N109–H110": 1.02, "Al144–N155": 1.85}, "stiff_vibrations_per_cm": [1591, 3360, 3442], "bonded_neighbours_Å": {"H110": "N109 1.02", "Al144": "N146 1.82, N103 1.84, N155 1.85, N109 1.96", "N155": "C154 1.45, C156 1.45, Al144 1.85"}, "bader_charges_e": {"N109": -1.72, "H110": 0.46, "Al144": 2.42, "N155": -1.45}, "gap_eV": {"r²SCAN+rVV10": 2.54, "HSE06-D3(BJ)": 3.28}, "band_edges_from_the_vacuum_eV": {"r²SCAN+rVV10": {"highest_filled": -4.46, "lowest_empty": -1.91}, "HSE06-D3(BJ)": {"highest_filled": -5.1, "lowest_empty": -1.83}}, "dipole_e_Å": -0.42}, {"state": "the arriving gas", "is": "a molecule of NH₃", "lengths_Å": {"N163–H164": 1.01}, "stiff_vibrations_per_cm": [1663, 1665, 3449, 3570, 3574], "bonded_neighbours_Å": {"N163": "H165 1.01, H164 1.01, H166 1.01", "H164": "N163 1.01"}, "bader_charges_e": {"N163": -1.23, "H164": 0.41}, "homo_lumo_gap_eV": {"r²SCAN+rVV10": 6.21, "HSE06-D3(BJ)": 6.75}}, {"state": "the adsorbed complex", "is": "a minimum off the path, the lowest that was found with the gas whole, which may lie at another site", "energy_eV": -0.64, "lengths_Å": {"N163–H164": 1.02, "N163–H104": 2.0, "H165–N97": 2.39}, "stiff_vibrations_per_cm": [1610, 1639, 1662, 3136, 3376, 3410, 3496, 3541], "bonded_neighbours_Å": {"N97": "H99 1.02, H98 1.02, Al85 1.85", "H104": "N109 1.04", "N163": "H164 1.02, H166 1.02, H165 1.02", "H164": "N163 1.02", "H165": "N163 1.02"}, "bader_charges_e": {"N97": -1.6, "H104": 0.49, "N163": -1.31, "H164": 0.42, "H165": 0.45, "sum over the atoms from the gas": 0.01}, "gap_eV": {"r²SCAN+rVV10": 2.64, "HSE06-D3(BJ)": 3.36}, "dipole_e_Å": -0.33}, {"state": "the path's start", "is": "a minimum", "energy_eV": 0.02, "lengths_Å": {"Al144–N163": 1.9, "H164–N109": 1.11, "H110–N155": 2.6, "N163–H164": 1.64, "N109–H110": 1.02, "Al144–N155": 1.84}, "other_bonds_since_the_reactants": "N109–Al144 parted"}, {"state": "the saddle", "is": "a saddle", "energy_eV": 0.07, "lengths_Å": {"Al144–N163": 1.87, "H164–N109": 1.05, "H110–N155": 1.55, "N163–H164": 2.0, "N109–H110": 1.14, "Al144–N155": 1.91}, "angles_deg": {"H164–N163–Al144": 89, "N155–Al144–N163": 103, "N163–H164–N109": 150, "H110–N109–H164": 94, "N109–H110–N155": 157, "Al144–N155–H110": 92}, "bonded_neighbours_Å": {"H110": "N109 1.14", "Al144": "N103 1.83, N146 1.84, N163 1.87, N155 1.91", "N155": "C156 1.45, C154 1.46, Al144 1.91", "N163": "H166 1.02, H165 1.02, Al144 1.87", "H164": "N109 1.05"}, "bader_charges_e": {"N109": -1.62, "H110": 0.51, "Al144": 2.42, "N155": -1.38, "N163": -1.58, "H164": 0.48}, "gap_eV": {"r²SCAN+rVV10": 2.34, "HSE06-D3(BJ)": 3.1}, "dipole_e_Å": -0.4, "other_bonds_since_the_reactants": "N109–Al144 parted"}, {"state": "the path's end", "is": "a minimum", "energy_eV": -0.34, "lengths_Å": {"Al144–N163": 1.85, "H164–N109": 1.02, "H110–N155": 1.05, "N163–H164": 2.27, "N109–H110": 1.87, "Al144–N155": 2.01}, "bonded_neighbours_Å": {"N109": "H104 1.02, H164 1.02, Al89 1.84", "H110": "N155 1.05", "Al144": "N103 1.81, N146 1.83, N163 1.85, N155 2.01", "N163": "H166 1.02, H165 1.02, Al144 1.85", "H164": "N109 1.02"}, "bader_charges_e": {"N109": -1.66, "H110": 0.49, "Al144": 2.42, "N155": -1.33, "N163": -1.6, "H164": 0.43}, "gap_eV": {"r²SCAN+rVV10": 3.04, "HSE06-D3(BJ)": 3.79}, "dipole_e_Å": 0.06, "other_bonds_since_the_reactants": "N109–Al144 parted"}, {"state": "the surface after the step", "is": "a minimum", "lengths_Å": {"Al144–N163": 1.85, "H164–N109": 1.02, "N163–H164": 2.61}, "stiff_vibrations_per_cm": [1571, 1577, 3417, 3451, 3483, 3527], "bonded_neighbours_Å": {"N109": "H104 1.02, H164 1.02, Al89 1.90, Al144 1.99", "Al144": "N146 1.81, N103 1.82, N163 1.85, N109 1.99", "N163": "H166 1.02, H165 1.02, Al144 1.85", "H164": "N109 1.02"}, "bader_charges_e": {"N109": -1.66, "Al144": 2.42, "N163": -1.61, "H164": 0.42}, "gap_eV": {"r²SCAN+rVV10": 2.67, "HSE06-D3(BJ)": 3.43}, "band_edges_from_the_vacuum_eV": {"r²SCAN+rVV10": {"highest_filled": -4.44, "lowest_empty": -1.77}, "HSE06-D3(BJ)": {"highest_filled": -5.09, "lowest_empty": -1.66}}, "dipole_e_Å": -0.33}, {"state": "the leaving gas", "is": "a molecule of C₂H₇N", "lengths_Å": {"H110–N155": 1.01}, "stiff_vibrations_per_cm": [1473, 3491], "bonded_neighbours_Å": {"H110": "N155 1.01"}, "bader_charges_e": {"H110": 0.4, "N155": -1.14}, "homo_lumo_gap_eV": {"r²SCAN+rVV10": 5.13, "HSE06-D3(BJ)": 5.61}}]}, "structures": {"about": "Positions in Å of the reacting groups and the atoms that hold them, with the vacuum along +z. The slab is periodic in its plane, so two bonded atoms may be printed a cell apart. The minima and saddles are r²SCAN+rVV10's."}, "notes_on_the_results": {"doubts": ["The path's start lies 0.66 eV above the adsorbed complex. No path up to it was converged, so a higher saddle may lie there. Or a much easier way may start from that complex.", "At the path's start N163–H164 parted already. No saddle was located for that, and one may lie higher."]}, "run_times": ["search for the lowest product with the learned potential PET-MAD and D3(BJ), 2 runs (166 to 172 atoms): 621 to 1,202 s each on 16 vCPUs (AMD EPYC, Intel Xeon).", "first guesses at the step's saddles with the learned potential PET-MAD and D3(BJ), 2 runs (166 to 172 atoms): 721 to 824 s each on 16 vCPUs (AMD EPYC).", "relaxations with a learned potential, and not DFT, 3 runs (156 to 166 atoms): 42 to 80 s each on one shared H100.", "checks of the proposed structures with the learned potential PET-MAD and D3(BJ), 3 runs (166 to 172 atoms): 74 to 501 s each on 8 vCPUs (AMD EPYC, Intel Xeon).", "r²SCAN+rVV10 relaxation in VASP, with the learned potential PET-MAD choosing the steps, 16 runs (144 to 166 atoms): 269 to 867 s each on 32 vCPUs (AMD EPYC, Intel Xeon).", "r²SCAN+rVV10 single point in VASP, after a rough start in RPBE, 19 runs (144 to 166 atoms): 180 to 1,093 s each on 32 vCPUs (AMD EPYC, Intel Xeon).", "r²SCAN+rVV10 relaxation of a molecule in VASP, with the learned potential PET-MAD choosing the steps, 5 runs (4 to 28 atoms): 134 to 6,200 s each on 8 vCPUs (AMD EPYC, Intel Xeon).", "r²SCAN+rVV10 single point of a molecule in VASP, after a rough start in RPBE, 4 runs (4 to 28 atoms): 120 to 241 s each on 8 vCPUs (AMD EPYC, Intel Xeon).", "search for the step's paths with the learned potential PET-MAD and D3(BJ) (166 atoms): 8,090 s on 16 vCPUs (AMD EPYC).", "searches for saddles and their ends with a learned potential, and not DFT, 3 runs (166 atoms): 26 to 416 s each on one shared H100.", "turning groups about their bonds, with no energies: 6 s on 4 vCPUs (AMD EPYC).", "r²SCAN+rVV10 search for saddles and their ends in VASP, with the learned potential PET-MAD choosing the steps (166 atoms): 16,362 s on 32 vCPUs (AMD EPYC).", "relaxations with the learned potential PET-MAD and D3(BJ) (156 atoms): 75 s on 16 vCPUs (AMD EPYC).", "rev-vdW-DF2 single point in VASP, after a rough start in RPBE, 6 runs (156 to 166 atoms): 160 to 317 s each on 16 vCPUs (AMD EPYC, Intel Xeon).", "RPBE single point in VASP, after a rough start in RPBE, 6 runs (156 to 166 atoms): 122 to 271 s each on 16 vCPUs (AMD EPYC, Intel Xeon).", "HSE06-D3(BJ) single point in VASP, after a rough start in RPBE, 6 runs (156 to 166 atoms): 276 to 615 s each on 32 vCPUs (AMD EPYC, Intel Xeon).", "rev-vdW-DF2 single point of a molecule in VASP, after a rough start in RPBE, 2 runs (4 to 10 atoms): 33 to 47 s each on 8 vCPUs (AMD EPYC, Intel Xeon).", "RPBE single point of a molecule in VASP, after a rough start in RPBE, 2 runs (4 to 10 atoms): 15 to 26 s each on 8 vCPUs (AMD EPYC, Intel Xeon).", "HSE06-D3(BJ) single point of a molecule in VASP, after a rough start in RPBE, 2 runs (4 to 10 atoms): 26 to 59 s each on 8 vCPUs (AMD EPYC, Intel Xeon).", "r²SCAN+rVV10 force constants by finite differences in VASP, 5 runs (156 to 166 atoms): 2,911 to 9,728 s each on 32 vCPUs (AMD EPYC, Intel Xeon).", "r²SCAN+rVV10 force constants by finite differences in VASP, 2 runs (4 to 10 atoms): 578 to 665 s each on 8 vCPUs (Intel Xeon)."]}